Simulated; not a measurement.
{"formula": "Cu3AsO4", "space_group": "P-43m", "property": "surface energy and work function", "of": {"face": "(3 3 1)", "terminations": ["O, with O at 0.42 Å, 2 Cu (out of Cu3As) at 0.51 Å and O at 1.05 Å beneath it as cut", "CuAs (out of Cu3As), with 2 O at 0.23 Å and Cu3As at 1.05 Å beneath it as cut"]}, "method": {"name": "r²SCAN on a slab", "program": "dft", "known_error": "In our r²SCAN tests, work functions were 0.2 eV too low on average and up to 0.7 (37 faces of 16 crystals), and five elements' mean surface energies within 21% of measurement; compounds' are untested."}, "notes": ["The surface stress is rough: in our test on one face of a metal, it went from 0.8 to 1.9 N/m with the mesh and the thickness.", "The cut isn't flat, but goes round some atoms.", "The cut breaks 9.9 Cu–O (2.08 Å) and 3.3 As–O (1.72 Å) bonds per nm², for the two new faces together.", "The slab's two sides differ, so its energy and stress are their means, and any pair of numbers is in the order of the terminations.", "The slab is bare and stoichiometric. A learned potential (PET-OMat) chose its cut and starting positions, from which r²SCAN relaxed it, with its middle held. A reconstruction may have been missed, and no other thickness was tried.", "The remaining notes are on the crystal's structure and ground state.", "r²SCAN binds monovalent Cu in oxides too weakly against divalent Cu and the metal, by about 0.1 eV for each Cu atom in our test against measurement. So it makes Cu₂O unstable against CuO and Cu, though the real one is stable.", "r²SCAN puts Cu's and Ag's filled d levels too high, so such a compound's gap is typically 0.8 to 1.5 eV too narrow, and can close."], "caution": "Some of these results are doubtful; see the notes after them.", "structure": {"cell": {"a": 4.577}, "sites": [["Cu", "3c", 0, 0.5, 0.5], ["As", "1a", 0, 0, 0], ["O", "4e", 0.2167, 0.2167, 0.2167]], "relaxed_in": "r²SCAN", "starting_structure": "a calculated one from the Open Quantum Materials Database", "slab": {"atoms": 80, "thickness_A": 10.5, "surface_cell": {"a": 6.47, "b": 14.47, "gamma": 77.1}}}, "values": {"mean_surface_energy_J_per_m2": null, "work_function_eV": [5.53, 4.53], "mean_tensile_surface_stress_averaged_over_directions_N_per_m": 1.4, "outer_atoms_move_out_from_slab_middle_A": [{"O": -0.31}, {"Cu": -0.31, "As": 0.27}]}, "ground_state": {"method": "r²SCAN", "program": "dft", "energy_above_hull_meV_per_atom": 161, "magnetic_order": "none"}, "notes_on_the_results": {"notes": ["Relaxed in a learned potential, the crystal would itself distort in this face's cell. That may have lowered the surface energy by up to 0.16 J/m², so it isn't given as a value. The slab's free planes may have distorted too, so its other values are less sure.", "The atoms of so soft a crystal can stay where the learned potential left them, with forces under the limit, so the outer atoms' moves are unsure.", "Another cut of this face, which the learned potential puts about as low or lower, wasn't calculated to the end or failed a check."]}, "run_times": {"this_property": ["The learned potential PET-OMat, first guess at the structure, which DFT may not use (8 atoms): 10 s on 4 vCPUs (AMD EPYC).", "The learned potential PET-OMat, screening and relaxations of candidate slabs, 3 runs (at most 112 atoms): from 2.0 min (1 face) to 7.3 min (9 faces) on 16 vCPUs, summing to 12 min.", "r²SCAN relaxation in a fixed cell, 4 runs (cell with vacuum): from 64 s (32 atoms, 48 k-points, 6 steps) to 5.5 min (80 atoms, 18 k-points, 7 steps) on 16 vCPUs (AMD EPYC), summing to 13 min.", "r²SCAN single point, 6 runs: from 34 s (8 atoms, 2,232 k-points) to 4.9 min (80 atoms, 36 k-points, cell with vacuum) on 16 vCPUs (AMD EPYC), summing to 15 min.", "r²SCAN single point (8 atoms, 2,268 k-points): 88 s on 4 vCPUs (AMD EPYC).", "Together these used 11 vCPU-hours.", "These runs were for 4 cuts of its faces together."]}}